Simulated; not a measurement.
{"formula": "La2O3", "space_group": "Ia-3", "property": "relaxed structure and ground state", "method": {"name": "vdW-DF3-opt2", "program": "VASP 6.6.1", "in_general": "The crystal is relaxed with density functional theory in VASP, a plane-wave PAW code, using vdW-DF3-opt2, a nonlocal van der Waals functional, with spin. DFT starts from a learned potential's guess (PET-MAD or PET-OMat) where that lies near the starting structure, and from the starting structure too where the guess goes far. A few collinear magnetic orders are tried wherever a moment survives, and the relaxation keeps the starting symmetry unless such an order lowers it. All this is at 0 K, for perfectly ordered crystals, without zero-point energy, spin–orbit coupling or a Hubbard U. VASP gives the energies, forces and stresses, and our own optimiser moves the atoms and the cell, with the stress corrected for the finite cutoff."}, "structure": {"cell": {"a": 11.337}, "sites": [["La", "8a", 0, 0, 0], ["La", "24d", 0.2788, 0, 0.25], ["O", "48e", 0.102, 0.1392, 0.6286]], "relaxed_in": "vdW-DF3-opt2", "starting_structure": "a calculated one from the Materials Project", "before_relaxation": {"space_group": "Ia-3", "cell": {"a": 11.36}, "sites": [["La", "8a", 0, 0, 0], ["La", "24d", 0.2785, 0, 0.25], ["O", "48e", 0.1021, 0.1395, 0.6283]]}}, "values": {"volume_Å3_per_atom": 18.21, "density_g_per_cm3": 5.94, "formation_energy_eV_per_atom": -3.612, "band_gap_eV": 3.34, "least_direct_gap_eV": 3.51, "magnetic_order": "none"}, "measured": ["Measured at an unlisted temperature: a = 11.420 Å (Bommer, Zeitschrift für anorganische und allgemeine Chemie 241, 273, 1939; COD 1537842). Cells that old were often given in kX units, and so may be 0.2% too short. The relaxed volume is 2.2% smaller. Only the cell is compared, since that entry's coordinates are uncertain."], "notes_on_the_results": {"notes": ["Relaxed La₂O₃: space group Ia-3, 40 atoms in the primitive cell, 18.21 Å³ per atom, 5.94 g/cm³", "Neighbours: La1 has 6 O at 2.44 Å [LaO₆ octahedron, angles 78 to 102°]. La2 has 6 O (4 at 2.41 and 2 at 2.49 Å). O has 4 La (2 at 2.41, 1 at 2.44 and 1 at 2.49 Å). The shortest La–La distance is 3.78 Å.", "Formation energy: −3.612 eV per atom, from double hcp La (space group P6_3/mmc) and O₂ molecules.", "Magnetism: no moments survive from a start with parallel spins.", "Band gap (vdW-DF3-opt2): 3.34 eV, indirect, from H to Γ. The least direct gap is 3.51 eV, at Γ."]}, "run_times": {"this_calculation": ["The learned potential PET-MAD, first guess at the structure, which DFT may not use (40 atoms): 15 s on 4 vCPUs (AMD EPYC).", "VASP, vdW-DF3-opt2 single point, 2 runs (40 atoms): 4.5 min (3×3×3 k-mesh) and 4.6 min (2×2×2 k-mesh, spin-polarised, light settings) on 32 vCPUs (Intel Xeon).", "The learned potential PET-OMat, finite-difference Hessian to precondition DFT's relaxation (40 atoms): 14 s on 4 vCPUs (AMD EPYC).", "VASP, vdW-DF3-opt2 relaxation (40 atoms, 2×2×2 k-mesh, 3 steps): 7.9 min on 32 vCPUs (Intel Xeon).", "VASP, vdW-DF3-opt2 single point with band energies (40 atoms, 3×3×3 k-mesh, bands at 59 k-points): 37 min on 32 vCPUs (Intel Xeon).", "Together these used 29 vCPU-hours."]}}